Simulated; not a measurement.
{"formula": "IrF5", "space_group": "C2/c", "property": "band gap", "method": {"name": "HSE06, without phonons or spin–orbit coupling", "program": "dft", "known_error": "In our one test on a magnet of a 4d or 5d metal HSE06's gap was about 2 eV wider than the measured one, and in 44 magnetic insulators of 3d metals it missed by 0.7 eV on average."}, "notes": ["Whether the gap is direct is judged in the zone of the magnetic cell, which is twice as large as the crystal's primitive cell and folds its bands.", "Spin–orbit coupling, which is left out, may change this gap.", "An atomic sphere holds only a third to three quarters of a 4d or 5d ion's spin.", "The remaining notes are on the crystal's structure and ground state.", "The magnetic orders were compared without spin–orbit coupling, which is strong on Ir, and can change which is lowest.", "r²SCAN+rVV10 can choose the wrong magnetic order, or give one to a crystal that really has none."], "caution": "The crystal's structure or ground state is in some doubt; see the notes after the results.", "structure": {"cell": {"a": 9.515, "b": 4.793, "c": 7.165, "beta": 112.44}, "sites": [["Ir", "4a", 0, 0, 0], ["F", "4e", 0, 0.1725, 0.25], ["F", "8f", 0.0955, 0.3181, 0.9514], ["F", "8f", 0.1923, 0.1423, 0.6393]], "relaxed_in": "r²SCAN+rVV10", "starting_structure": "a calculated one from the Alexandria database"}, "values": {"band_gap_eV": 1.81, "gap_type": "direct", "least_direct_gap_eV": 1.81, "band_gap_with_spin_orbit_eV": null, "sizes_of_the_largest_moments_within_atomic_spheres_μB": {"Ir": 0.89, "F": 0.2}}, "ground_state": {"method": "r²SCAN+rVV10", "program": "dft", "energy_above_hull_meV_per_atom": 36, "band_gap_eV": 0.43, "band_gap_with_spin_orbit_eV": 0.47, "magnetic_order": "antiferromagnetic"}, "notes_on_the_results": {"notes": ["HSE06 with spin–orbit coupling isn't set up here for magnets. The change that the coupling makes in r²SCAN+rVV10 would leave a gap of 1.85 eV, but what it does to this partly filled shell there needn't hold in HSE06.", "The remaining notes are on the crystal's structure and ground state.", "By the formula's charges, its Ir has four 5d electrons, and in an octahedron spin–orbit coupling usually leaves such an ion with no moment (J = 0). So the real crystal may well have no moments on Ir, and no order of them. In our tests K₂OsBr₆ and Ba₂YIrO₆ kept their moments even with the coupling, though both are really non-magnetic (Warzanowski et al., doi:10.1103/PhysRevB.108.125120, 2023; and Hammerath et al., arXiv:1707.06027, 2017)."]}, "run_times": {"this_property": ["HSE06 single point with band energies (24 atoms, 45 k-points, bands at 9 k-points, spin-polarised): 2.1 min on 16 vCPUs (AMD EPYC)."]}}